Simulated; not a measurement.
{"formula": "CaCu2SnS4", "space_group": "I-42m", "property": "phonon spectrum", "method": {"name": "harmonic phonons by finite displacements in r²SCAN", "program": "Our DFT code for the forces and phonopy 4.13 for the interpolation, with our own scripts for the force constants and sums", "known_error": "In our tests of r²SCAN, 11 of 136 crystals with a measured structure had an imaginary mode, and in 7 crystals whose lowest mode was at 20i to 73i cm⁻¹, VASP's lay within 9 cm⁻¹ of it."}, "notes": ["The force constants are from frozen waves at 4 distinct wavevectors, on a superlattice that is at least 11 Å across.", "The LO–TO splitting is from Born charges and ε∞ found by perturbation theory in our DFT code with r²SCAN.", "The optical frequencies at Γ are without the shift of the longitudinal modes.", "The zone's boundary is listed only where a wave doubles the cell.", "A negative frequency is an imaginary one.", "Wavevectors q are in the reciprocal axes of the conventional cell.", "The values leave out spin–orbit coupling.", "The remaining notes are on the crystal's structure and ground state.", "r²SCAN puts Cu's and Ag's filled d levels too high, so such a compound's gap is typically 0.6 to 1.1 eV too narrow, and can close."], "caution": "Some of these results are doubtful; see the notes after them.", "values": {"has_imaginary_modes": true, "most_imaginary_frequency_cm-1": -15, "most_imaginary_at": "q = (1/2, 0, 1/2)", "highest_frequency_cm-1": 367, "optical_frequencies_at_gamma_cm-1": [64, 64, 64, 90, 90, 90, 122, 154, 154, 220, 220, 243, 247, 255, 264, 268, 268, 328, 348, 348, 356], "highest_longitudinal_frequency_at_gamma_cm-1": 365, "frequencies_at_zone_boundary_cm-1": {"q = (1/2, 0, 1/2)": [-15, 41, 65, 71, 71, 80, 87, 110, 112, 129, 131, 138, 207, 228, 242, 244, 248, 263, 273, 280, 335, 351, 354, 359], "q = (1/2, 1/2, 0)": [38, 45, 49, 54, 58, 71, 71, 82, 126, 129, 134, 148, 220, 232, 242, 244, 244, 271, 271, 274, 337, 344, 346, 364], "q = (0, 0, 1)": [46, 47, 47, 61, 65, 65, 78, 78, 95, 117, 150, 150, 215, 229, 229, 230, 270, 272, 272, 294, 333, 345, 345, 367]}, "dispersion_cm-1": {"(ζ, 0, 0)": {"ζ = 0": [0, 0, 0, 64, 64, 64, 90, 90, 90, 122, 154, 154, 220, 235, 243, 247, 255, 264, 268, 281, 328, 348, 356, 365], "ζ = 1/4*": [15, 30, 55, 58, 66, 79, 83, 88, 106, 122, 143, 148, 222, 230, 241, 246, 249, 264, 271, 280, 330, 348, 356, 364], "ζ = 1/2*": [-27, 53, 65, 65, 73, 80, 83, 111, 112, 128, 134, 135, 212, 222, 240, 243, 252, 264, 273, 280, 336, 348, 357, 359], "ζ = 7/12*": [-27, 57, 65, 67, 71, 76, 84, 108, 110, 125, 136, 139, 209, 221, 238, 243, 256, 265, 270, 284, 337, 347, 356, 359], "ζ = 3/4*": [-9, 59, 63, 63, 67, 75, 80, 90, 102, 118, 144, 147, 213, 218, 233, 243, 262, 269, 269, 290, 337, 346, 350, 362], "ζ = 1": [46, 47, 47, 61, 65, 65, 78, 78, 95, 117, 150, 150, 215, 229, 229, 230, 270, 272, 272, 294, 333, 345, 345, 367]}, "(ζ, ζ, 0)": {"ζ = 0": [0, 0, 0, 64, 64, 64, 90, 90, 90, 122, 154, 154, 220, 235, 243, 247, 255, 264, 268, 281, 328, 348, 356, 365], "ζ = 1/8*": [20, 25, 43, 61, 63, 66, 86, 88, 103, 122, 149, 150, 221, 235, 241, 242, 252, 264, 269, 283, 329, 347, 354, 365], "ζ = 1/4*": [36, 43, 52, 63, 69, 76, 80, 82, 118, 128, 138, 139, 224, 236, 237, 238, 246, 265, 270, 284, 332, 346, 351, 366], "ζ = 3/8*": [40, 46, 56, 61, 63, 70, 71, 84, 123, 131, 133, 143, 223, 232, 239, 243, 243, 267, 271, 281, 335, 345, 348, 365], "ζ = 1/2": [38, 45, 49, 54, 58, 71, 71, 82, 126, 129, 134, 148, 220, 232, 242, 244, 244, 271, 271, 274, 337, 344, 346, 364]}, "(0, 0, ζ)": {"ζ = 0": [0, 0, 0, 64, 64, 64, 90, 90, 90, 122, 154, 154, 220, 220, 243, 247, 255, 268, 268, 295, 328, 348, 348, 365], "ζ = 1/4*": [13, 13, 33, 64, 64, 64, 85, 89, 89, 122, 153, 153, 221, 221, 236, 245, 260, 268, 268, 294, 329, 347, 347, 365], "ζ = 1/2*": [27, 27, 62, 63, 65, 65, 72, 86, 86, 120, 152, 152, 225, 225, 226, 240, 266, 270, 270, 292, 332, 346, 346, 366], "ζ = 3/4*": [41, 41, 54, 62, 65, 65, 81, 81, 85, 118, 151, 151, 218, 228, 228, 233, 269, 271, 271, 293, 333, 346, 346, 366], "ζ = 1": [46, 47, 47, 61, 65, 65, 78, 78, 95, 117, 150, 150, 215, 229, 229, 230, 270, 272, 272, 294, 333, 345, 345, 367]}}, "density_of_states": {"bin_width_cm-1": 20, "percent_of_modes": [1, 3, 7, 14, 7, 3, 9, 5, 0, 0, 3, 10, 8, 10, 3, 0, 4, 9, 4], "percent_imaginary": 1.0}, "mean_frequency_cm-1": null, "zero_point_energy_meV_per_atom": null, "vibrational_entropy_J_per_K_mol_atoms": null, "isochoric_heat_capacity_J_per_K_mol_atoms": null}, "structure": {"cell": {"a": 5.885, "c": 10.251}, "sites": [["Ca", "2a", 0, 0, 0], ["Cu", "4d", 0, 0.5, 0.25], ["Sn", "2b", 0, 0, 0.5], ["S", "8i", 0.2279, 0.2279, 0.3539]], "relaxed_in": "r²SCAN", "starting_structure": "a calculated one from the Alexandria database"}, "ground_state": {"method": "r²SCAN", "program": "our DFT code", "energy_above_hull_meV_per_atom": 93, "magnetic_order": "none"}, "notes_on_the_results": {"notes": ["There are imaginary modes at 1 of the 4 wavevectors that were calculated. The lowest calculated mode is 15i cm⁻¹ at q = (1/2, 0, 1/2). It has 46% of its kinetic energy on Ca, 36% on S and 10% on Sn. Ca moves furthest. So the crystal would probably distort at 0 K, unless zero-point motion prevents it. Heat can make such a structure stable, which harmonic phonons can't show. The interpolation between the waves goes down to 27i cm⁻¹, which may be its own error.", "The sums over the modes don't count as values, since they need every mode to be real. With every imaginary mode, which is 1.0% of all, taken as a real one of the same size, the sums over the zone give a mean frequency of 184 cm⁻¹, a zero-point energy of 34.2 meV per atom, and at 298 K an entropy of 35.1 and a heat capacity of 22.9 J/(K·mol of atoms). The lowest gap in the spectrum runs from 154 to 207 cm⁻¹.", "The dispersion's lines are in the reciprocal axes of the conventional cell, and run from Γ up to the wave that doubles the primitive cell. A point with * is interpolated, which is least sure for the lowest branches, and can make a real mode imaginary. At ζ = 0 the longitudinal modes have their shift for that direction. A mode with * that lies below the lowest calculated one may be the interpolation's own error. Here the interpolation may well make the lowest modes too soft."]}, "run_times": {"this_property": ["Our DFT code, r²SCAN single point (8 atoms, 288 k-points): 30 s on 4 vCPUs (Intel Xeon).", "Our DFT code, r²SCAN single point, 34 runs: from 14 s to 60 s (both of those: 16 atoms, 144 k-points) on 16 vCPUs, summing to 19 min.", "Our DFT code, r²SCAN DFPT permittivity and Born charges with their ground state (8 atoms, 147 k-points, 7×7×7 k-mesh for the density and further k-points of its own for the field's response): 39 s on 16 vCPUs (Intel Xeon).", "phonopy, phonon spectrum and thermal properties from given force constants (8 atoms): 2 s on 4 vCPUs (AMD EPYC).", "phonopy, phonon density of states from given force constants (8 atoms): 2 s on 4 vCPUs (AMD EPYC).", "phonopy, phonon dispersion from given force constants (8 atoms): 2 s on 4 vCPUs (AMD EPYC).", "Together these used 5.3 vCPU-hours."]}}